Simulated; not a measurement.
{"formula": "HfPd7Au4", "space_group": "P-1", "property": "Bader charges", "method": {"name": "r²SCAN, with Bader's analysis of the density", "program": "our DFT code", "known_error": "In our tests on over 100 crystals, our DFT code's and VASP's mean charges of an element differed by 0.01 e in the median, and by about 0.3 e at most, in perchlorates, where our DFT code's match a calculation with all the electrons."}, "notes": ["Sites are numbered by element in the order of the structure's list, and are given only where an element's atoms differ by 0.05 e or more.", "A Bader charge is not an oxidation state: in a salt it's usually smaller, and in an alloy it also counts how the atoms share the space.", "Our own script averages the atoms' charges, and gives any maximum of the density on a bond between two like atoms of a non-metal or metalloid to those atoms.", "Electrons between the atoms, as in an electride, count as an atom's unless the density has a maximum there.", "The values leave out spin–orbit coupling."], "values": {"mean_charges_e": {"Hf": 1.92, "Pd": -0.16, "Au": -0.19}, "charges_of_unlike_sites_e": {"Pd1": -0.23, "Pd2": -0.12, "Pd3": -0.1, "Pd4": -0.25, "Au1": -0.25, "Au2": -0.13}, "mean_basin_volumes_Å3": {"Hf": 12.3, "Pd": 15.8, "Au": 17.6}}, "structure": {"cell": {"a": 4.893, "b": 5.694, "c": 7.509, "alpha": 101.85, "beta": 109, "gamma": 90.47}, "sites": [["Hf", "1a", 0, 0, 0], ["Pd", "1c", 0, 0.5, 0], ["Pd", "2i", 0.003, 0.6762, 0.6766], ["Pd", "2i", 0.4926, 0.0786, 0.3261], ["Pd", "2i", 0.4972, 0.2484, 0.0006], ["Au", "2i", 0.0018, 0.171, 0.6665], ["Au", "2i", 0.5005, 0.4213, 0.668]], "relaxed_in": "r²SCAN", "starting_structure": "a calculated one from the Alexandria database"}, "ground_state": {"method": "r²SCAN", "program": "our DFT code", "energy_above_hull_meV_per_atom": 19, "magnetic_order": "none"}, "run_times": {"this_property": ["Our DFT code, r²SCAN single point with Bader charges (12 atoms, 480 k-points): 66 s on 16 vCPUs (Intel Xeon)."]}}